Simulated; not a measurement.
{"formula": "Mo4Rh5Zn", "space_group": "P4/mmm", "property": "relaxed structure and formation energy", "method": {"name": "r²SCAN", "program": "dft", "known_error": "On alloys and other crystals with few anions or none in our tests, it missed measured formation enthalpies by 0.05 eV per atom and volumes by 1.5% on average. Its competing phases and elements may have used any of our builds. Put on one zero, their energies agreed within 0.13 meV per atom in nine of ten, but about one magnetic run in fifty ended in another state."}, "notes": ["A learned potential took the relaxation's first steps, and DFT finished it. No distortion of lower symmetry was looked for, except any that an order of spins or orbitals brings, so the crystal may be unstable against one.", "The hull is built from a list of measured and predicted phases of these elements, in the same method. Most of those were relaxed by a learned potential and then loosely by DFT, which in a few left the potential's cell as it was.", "In our tests the cohesive energies of 22 transition metals missed by 0.4 eV per atom on average, and a compound carries its elements' errors in proportion.", "The states at the Fermi level are averaged over about 0.1 eV.", "A label such as Mo1 counts that element's sites, in the structure's order.", "The formation energy is relative to bcc Mo, fcc Rh and hcp Zn.", "Our list of phases has no other structure of this formula, so none was compared."], "values": {"formation_energy_eV_per_atom": -0.244, "energy_above_hull_meV_per_atom": 8, "cohesive_energy_eV_per_atom": 5.36, "band_gap_eV": 0.0, "states_at_fermi_level_per_eV_per_atom": 0.5, "unenhanced_sommerfeld_coefficient_mJ_per_K2_per_mol_of_atoms": 1.18, "density_g_per_cm3": 11.22, "volume_Å3_per_atom": 14.27, "magnetic_order": "none", "dimensions_of_bonding": 3, "is_polar": false, "nearest_neighbours_Å": {"Rh–Zn": 2.63, "Mo–Rh": 2.67}, "neighbours": {"Mo1": "8 Rh (4 at 2.73 and 4 at 2.75 Å) and 4 Mo at 2.75 Å [cuboctahedron]", "Mo2": "8 Rh (4 at 2.67 and 4 at 2.76 Å) and 4 Mo at 2.75 Å [cuboctahedron]", "Rh1": "8 Mo at 2.75 Å and 4 Rh at 2.75 Å [cuboctahedron]", "Rh2": "8 Mo (4 at 2.73 and 4 at 2.76 Å) and 4 Rh at 2.75 Å [cuboctahedron]", "Rh3": "4 Zn at 2.63 Å, 4 Mo at 2.67 Å and 4 Rh at 2.75 Å [cuboctahedron]", "Zn": "8 Rh at 2.63 Å and 4 Zn at 2.75 Å [cuboctahedron]"}, "shortest_distances_of_other_pairs_Å": {"Mo–Zn": 3.6}, "lowest_mixture_of_other_formulas": [{"formula": "MoRh2", "space_group": "Pnma", "share_of_atoms": 0.45, "formation_energy_eV_per_atom": -0.256, "structure_is_from": "Alexandria"}, {"formula": "MoRh2Zn", "space_group": "P4/mmm", "share_of_atoms": 0.4, "formation_energy_eV_per_atom": -0.341, "structure_is_from": "Alexandria"}, {"formula": "Mo", "share_of_atoms": 0.15}], "energy_above_that_mixture_meV_per_atom": 8}, "structure": {"cell": {"a": 2.754, "c": 18.804}, "sites": [["Mo", "2g", 0, 0, 0.1029], ["Mo", "2g", 0, 0, 0.3085], ["Rh", "1c", 0.5, 0.5, 0], ["Rh", "2h", 0.5, 0.5, 0.2048], ["Rh", "2h", 0.5, 0.5, 0.4057], ["Zn", "1b", 0, 0, 0.5]], "relaxed_in": "r²SCAN", "before_relaxation": {"source": "a calculated one from the Alexandria database", "space_group": "P4/mmm", "cell": {"a": 2.779, "c": 18.988}, "sites": [["Mo", "2g", 0, 0, 0.1028], ["Mo", "2g", 0, 0, 0.3083], ["Rh", "1c", 0.5, 0.5, 0], ["Rh", "2h", 0.5, 0.5, 0.2046], ["Rh", "2h", 0.5, 0.5, 0.4048], ["Zn", "1b", 0, 0, 0.5]]}}, "notes_on_the_results": {"notes": ["No lower state came from starting with parallel or opposed spins."]}, "run_times": {"relaxation_and_ground_state": ["The learned potential PET-MAD, first guess at the structure, which DFT may not use (10 atoms): 14 s on 4 vCPUs (AMD EPYC).", "r²SCAN single point, 11 runs: from 7 s (10 atoms, 242 k-points, light settings) to 30 s (20 atoms, 121 k-points, spin-polarised, light settings) on 4 vCPUs (AMD EPYC), summing to 2.9 min.", "r²SCAN single point (20 atoms, 128 k-points, spin-polarised, light settings): 13 s on 16 vCPUs (AMD EPYC).", "r²SCAN relaxation (10 atoms, 256 k-points, 5 steps): 22 s on 4 vCPUs (AMD EPYC).", "r²SCAN relaxation (10 atoms, 676 k-points, 4 steps): 12 s on 16 vCPUs (AMD EPYC).", "r²SCAN single point with band energies (10 atoms, 392 k-points, bands at 177 k-points): 10 s on 16 vCPUs (AMD EPYC).", "Together these used 23 vCPU-minutes."]}}